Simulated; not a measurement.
{"series": "Films of Mo3Al (A15) with diffuse faces", "what_changes": "the face and the current's direction", "about": "These values are gathered from the members' own records, and the series may have further members that aren't given here. A pair of members is compared in the methods that have both. The methods disagree on it if two put it in opposite orders, each by more than any stated margin, and it's otherwise too close to tell if one is within that margin. Signs are counted likewise. A percentage is null where the mean size is within the margin. Agreement between methods doesn't show that they're right.", "quantities": [{"quantity": "the resistivity at 10 nm and 295 K, in µΩ cm", "methods_and_checks": ["Plane-wave PAW DFT, on perfect crystals, each at its functional's own 0 K lattice. Each film or square line is a flawless single crystal at 295 K, with the bulk's bands, and with walls that are assumed to scatter every electron diffusely. Grain boundaries, liners, surface states and confinement are left out, so the narrowest widths only show that model's limit. It's solved in the relaxation-time approximation, in which each state takes the transport time of the nearest patch of the Fermi surface in the bulk's full Boltzmann solution for scattering by phonons. A mean is over 192 evenly spread orientations, as for long grains in series. This model passed its lab check on elemental metals' films. With diffuse faces the main method differed from 16 measured rises in resistivity of thin single-crystal films, of 6 elemental metals and nearly all from one laboratory, by 39% on average (12 too low), where our limit for passing is 50%, and gave about half of the one magnet's. It differed from 12 less certain values by a factor of 1.5 on average. An earlier study of this model missed a stricter limit on more films. Lines are unchecked. No compound has a firm check. The indices count a conventional cell whose a, b and c are 4.95, 4.95 and 4.95 Å."], "members": [{"member": "(001), with the current along [100]", "r²SCAN": 31.1, "PBEsol": 28.8, "RPBE": 33.0, "r²SCAN with spin–orbit coupling": 31.6}, {"member": "(001), with the current at right angles to [100]", "r²SCAN": 31.1, "PBEsol": 28.8, "RPBE": 33.0, "r²SCAN with spin–orbit coupling": 31.6}, {"member": "(110), with the current along [001]", "r²SCAN": 29.4, "PBEsol": 27.2, "RPBE": 31.5, "r²SCAN with spin–orbit coupling": 29.9}, {"member": "(110), with the current at right angles to [001]", "r²SCAN": 24.4, "PBEsol": 22.3, "RPBE": 26.4, "r²SCAN with spin–orbit coupling": 24.8}, {"member": "(111), with the current along [10-1]", "r²SCAN": 27.0, "PBEsol": 24.8, "RPBE": 29.0, "r²SCAN with spin–orbit coupling": 27.5}, {"member": "(111), with the current at right angles to [10-1]", "r²SCAN": 27.0, "PBEsol": 24.8, "RPBE": 29.0, "r²SCAN with spin–orbit coupling": 27.5}], "agreement": {"margin": 0.3, "all methods": {"on_each_member's_sign": {"agree": 6, "disagree": 0}, "on_each_pair's_order": {"agree": 13, "disagree": 0, "too_close_to_tell": 2}}, "PBEsol against r²SCAN": {"on_each_member's_sign": {"agree": 6, "disagree": 0}, "on_each_pair's_order": {"agree": 13, "disagree": 0, "too_close_to_tell": 2}, "mean_difference": -2.22, "mean_absolute_difference_as_percent_of_the_mean_size": 7.8, "mean_absolute_difference_in_changes_between_members_as_percent_of_their_mean_size": 2.7}, "RPBE against r²SCAN": {"on_each_member's_sign": {"agree": 6, "disagree": 0}, "on_each_pair's_order": {"agree": 13, "disagree": 0, "too_close_to_tell": 2}, "mean_difference": 1.98, "mean_absolute_difference_as_percent_of_the_mean_size": 7.0, "mean_absolute_difference_in_changes_between_members_as_percent_of_their_mean_size": 2.7}, "r²SCAN with spin–orbit coupling against r²SCAN": {"on_each_member's_sign": {"agree": 6, "disagree": 0}, "on_each_pair's_order": {"agree": 13, "disagree": 0, "too_close_to_tell": 2}, "mean_difference": 0.483, "mean_absolute_difference_as_percent_of_the_mean_size": 1.7, "mean_absolute_difference_in_changes_between_members_as_percent_of_their_mean_size": 1.0}}}]}